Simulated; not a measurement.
{"formula": "C16H16ClNO2", "space_group": "P-1", "property": "band gap", "method": {"name": "HSE06, without phonons or spin–orbit coupling, but for the values that name the coupling", "program": "dft", "known_error": ""}, "notes": ["Coordinates of k are in the reciprocal axes of the conventional cell."], "values": {"band_gap_eV": 3.63, "gap_type": "direct", "valence_top_at": "zone-boundary point k = (0, 0.5, 0)", "conduction_bottom_at": "zone-boundary point k = (0, 0.5, 0)", "least_direct_gap_eV": 3.63, "band_gap_with_spin_orbit_eV": 3.63}, "structure": {"cell": {"a": 5.693, "b": 7.515, "c": 15.758, "alpha": 81.88, "beta": 89.79, "gamma": 85.74}, "sites": [["C", "2i", 0.0152, 0.4332, 0.1993], ["C", "2i", 0.0775, 0.4381, 0.3504], ["C", "2i", 0.1304, 0.6469, 0.6317], ["C", "2i", 0.1483, 0.4794, 0.2662], ["C", "2i", 0.1889, 0.9686, 0.1803], ["C", "2i", 0.196, 0.6529, 0.7819], ["C", "2i", 0.2434, 0.9841, 0.2642], ["C", "2i", 0.27, 0.8628, 0.0391], ["C", "2i", 0.267, 0.6913, 0.6966], ["C", "2i", 0.2908, 0.1475, 0.5769], ["C", "2i", 0.3374, 0.7012, 0.8502], ["C", "2i", 0.3464, 0.8805, 0.1287], ["C", "2i", 0.3793, 0.1768, 0.7504], ["C", "2i", 0.4093, 0.7186, 0.9968], ["C", "2i", 0.4373, 0.1896, 0.8354], ["C", "2i", 0.4592, 0.9093, 0.2999], ["H", "2i", 0.0332, 0.5778, 0.9183], ["H", "2i", 0.0189, 0.0245, 0.1539], ["H", "2i", 0.0862, 0.829, 0.0417], ["H", "2i", 0.1211, 0.0537, 0.3034], ["H", "2i", 0.1822, 0.4718, 0.4024], ["H", "2i", 0.139, 0.0882, 0.6093], ["H", "2i", 0.21, 0.2349, 0.7249], ["H", "2i", 0.2716, 0.9922, -0.0029], ["H", "2i", 0.3076, 0.5476, 0.251], ["H", "2i", 0.2741, 0.2936, 0.5766], ["H", "2i", 0.2987, 0.1167, 0.5115], ["H", "2i", 0.3093, 0.2592, 0.8728], ["H", "2i", 0.4282, 0.7571, 0.6818], ["H", "2i", 0.4193, 0.2386, 0.0269], ["H", "2i", 0.439, 0.5989, 0.0444], ["H", "2i", 0.5022, 0.7637, 0.8329], ["O", "2i", 0.0891, 0.4703, 0.1187], ["O", "2i", 0.4943, 0.9299, 0.383], ["N", "2i", 0.2694, 0.6705, 0.9283], ["Cl", "2i", 0.221, 0.6996, 0.5261]], "relaxed_in": "r²SCAN+rVV10", "starting_structure": "a measured one from the Crystallography Open Database"}, "ground_state": {"method": "r²SCAN+rVV10", "program": "dft", "energy_above_hull_meV_per_atom": 226, "band_gap_eV": 2.81, "magnetic_order": "none"}, "notes_on_the_results": {"notes": ["Spin–orbit coupling doesn't change the gap in r²SCAN on this structure, and so is taken not to change HSE06's."]}, "run_times": {"this_property": ["HSE06 single point with band energies (72 atoms, 18 k-points, bands at 6 k-points): 60 s on 32 vCPUs (Intel Xeon).", "r²SCAN single point, 2 runs (72 atoms): 10 s (18 k-points) and 24 s (60 k-points) on 16 vCPUs (Intel Xeon).", "r²SCAN single point with band energies, 3 runs (72 atoms, 18 k-points): from 11 s (bands at 30 k-points) to 36 s (bands at 32 k-points) on 16 vCPUs, summing to 65 s.", "r²SCAN+SOC single point with band energies (72 atoms, 18 k-points, with a search for the band edges over many further k-points): 64 s on 16 vCPUs (Intel Xeon).", "Together these used 75 vCPU-minutes.", "Of these, the runs added for a study of the band edges with spin–orbit coupling (methods run: r²SCAN, r²SCAN+SOC) used 43 vCPU-minutes.", "A calculation may also rest on runs that weren't added for it."]}}